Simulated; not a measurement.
{"property": "XPS core-level shifts at a defect", "host": "α-quartz SiO₂", "formula": "SiO2", "space_group": "P3_221", "defect": "Ge on a site of Si next to an interstitial Li", "symbol": "Ge_Si–Li_i(-1)", "charge": -1, "series": ["Core-level shifts of Li in α-quartz SiO₂", "Core-level shifts of Ge in α-quartz SiO₂", "Core-level shifts of the host's atoms around a guest on a site of Si next to an interstitial Li in α-quartz SiO₂"], "method": "Every value is calculated by DFT, and not measured, in the plane-wave PAW program VASP 6.6.1. The cell has 144 sites, on a lattice from r²SCAN in our DFT code, with one mean-value k-point, a cutoff of 410 eV, a finer grid for the density than usual and the PAW files Ge_d_GW, Li_GW, O and Si_GW. The start is the lowest state of this charge in an earlier search of many sites, shapes and spins, in r²SCAN and HSE06. Its relaxation is in the meta-GGA r²SCAN, as a closed shell. That state's bonds, charges and core levels are used to choose at most three atoms, within 5.5 Å of the defect. On that structure, r²SCAN, the screened hybrid HSE06 and the GGA PBEsol give each one's binding energy as the difference of two total energies (ΔSCF), without and with a whole core hole. Its electron leaves the cell, the valence electrons relax, and the atoms and the other core electrons are held. The hole has no spin, and there is no spin–orbit coupling. Such an energy holds a constant of the PAW file, so only its shift is given, from a reference in the same supercell. Our own code aligns each cell with the perfect one by its far atoms' core levels, and takes out the potential of a charged defect's images, as Kumagai and Oba's point charges (Phys. Rev. B 89, 195205) in the crystal's calculated static permittivity. Bader charges are from critic2, with the smooth valence density summed in the whole density's basins, so they can differ from all-electron ones. The warm-ups start from neutral atoms' density, which in a charged cell draws a harmless warning from VASP's mixer (BRMIX).", "definitions": "A positive shift is to a higher binding energy. It's that between two peaks of one sample, with one Fermi level, in the limit of few defects. A defect that moves the Fermi level also moves all the peaks together, which isn't counted. A charged defect's own potential is counted, with no screening by free carriers or by a nearby defect of the other sign. The initial-state part is from the Kohn–Sham core level in the ground state, and the screening part is the rest, which is negative where the electrons screen the hole better than at the reference. The final state is the one that an SCF with a closed shell reached, and there are no satellites, widths or intensities. Few atoms lie beside a dilute defect, so a shift doesn't show that its peak could be seen. A small v is a vacancy.", "lab_check": "This method missed its lab check, whose mark was a mean miss of 25%. On 36 shifts of a host's atom with one or two known bonds changed, r²SCAN's mean miss was 0.63 eV, or 56% of the measured shifts' mean size (59% in HSE06 and 52% in PBEsol). Of the 34 that were measured at 0.3 eV or more, it gave 33 the right sign and 1 almost no shift, but it gave the smaller shift of Si–H in silicon the wrong sign. All are lines of O, C, Si, Ge or As, so no metal's line was checked, and none was measured at a lone defect in a bulk crystal. They are of the same bond at a surface, at an interface or in a film, where its strain, screening and charge differ. Our shift was too large in 13 of the 14 where our defect was charged (mostly O–H), and too small in 15 of the 22 where it was neutral. On 6 shifts between two forms of a guest, mostly in heavily doped or implanted samples, r²SCAN's mean miss was 2.55 eV (89%), with every sign right. Most of that miss is from two shifts in SiO₂ between forms of opposite charge, which it made about 2.5 times too large.", "known_error": "In our tests in r²SCAN, a cell about twice as large moved 35 shifts at 16 charged defects by a mean 0.02 eV (1.5% of their mean size) and at most 0.08, and 12 shifts at 6 neutral ones by a mean 0.04 eV (6%) and at most 0.15, at a deep defect in silicon. A cutoff of 600 eV with harder PAW files for the light elements moved 20 shifts by a mean 0.01 eV (0.7%). Like atoms' core levels in the perfect cells differ by up to 0.04 eV, and mostly by under 0.01, so a shift of under 0.1 eV means little. Searching 61 defects again, with three times the random moves, found a lower state at 7 of their 183 stable charges (4%).", "lines": [{"line": "Li 1s", "atom": "Li1", "which": "the defect's own Li", "neighbours_in_r²SCAN": "4 O at 1.74 to 2.18 Å", "Bader_charge_in_r²SCAN_e": 0.86, "against": "the line of Li_i(+1) in the same crystal", "shift_eV": {"r²SCAN": -4.13, "HSE06": -4.17, "PBEsol": -4.0}, "agreement_between_methods": "The three methods agree on the sign. They span 0.17 eV, or 4% of their mean size.", "parts_in_r²SCAN_eV": {"initial_state": -4.07, "screening": -0.06}, "alignment_and_images_included_in_r²SCAN_eV": -1.48, "reference_sites_in_r²SCAN": [{"neighbours": "4 O at 1.95 to 1.98 Å and 2 Si at 2.55 to 2.60 Å", "Bader_charge_e": 0.87}]}, {"line": "Ge 2p", "atom": "Ge2", "which": "the defect's own Ge", "neighbours_in_r²SCAN": "3 O at 1.86 to 1.94 Å", "Bader_charge_in_r²SCAN_e": 1.36, "against": "the line of Ge_Si(0) in the same crystal", "shift_eV": {"r²SCAN": -3.08, "HSE06": -3.11, "PBEsol": -2.95}, "agreement_between_methods": "The three methods agree on the sign. They span 0.16 eV, or 5% of their mean size.", "parts_in_r²SCAN_eV": {"initial_state": -2.86, "screening": -0.22}, "alignment_and_images_included_in_r²SCAN_eV": -0.72, "reference_sites_in_r²SCAN": [{"neighbours": "4 O at 1.73 to 1.74 Å", "Bader_charge_e": 2.58}]}, {"line": "O 1s", "atom": "O4", "which": "the O whose bonds the defect changes most, or one of several such, which is on or near a site of its own, 1.7 Å from the nearest part of the defect", "neighbours_in_r²SCAN": "1 Si at 1.59 Å, 1 Li at 1.92 Å and 1 Ge at 1.94 Å", "Bader_charge_in_r²SCAN_e": -1.52, "against": "the line of O in the perfect crystal", "shift_eV": {"r²SCAN": -2.43, "HSE06": -2.44, "PBEsol": -2.36}, "agreement_between_methods": "The three methods agree on the sign. They span 0.08 eV, or 3% of their mean size.", "parts_in_r²SCAN_eV": {"initial_state": -1.8, "screening": -0.63}, "alignment_and_images_included_in_r²SCAN_eV": -0.74, "reference_sites_in_r²SCAN": [{"neighbours": "2 Si at 1.61 to 1.62 Å", "Bader_charge_e": -1.63}]}], "structure_in_r²SCAN": {"shape": "One Li lies between the sites, with 4 O at 1.74 to 2.18 Å. One Ge lies between the sites, with 3 O at 1.86 to 1.94 Å. A 4-fold site of Si is empty, 1.58 Å from the Li and 1.58 Å from the Ge. Those two atoms are 2.76 Å apart.", "largest_force_eV_per_Å": 0.03, "triplet_above_the_closed_shell_at_this_structure_and_k_point_eV": 4.56, "nearest_and_most_shifted_atoms": {"columns": "atom, x, y and z (Å from the defect's middle), Bader charge (e), and initial-state shift (eV; Ge 2p, Li 1s, O 1s and Si 2p) from its own site in the perfect crystal, or for one of the defect's own atoms from its reference", "rows": ["Li1 1.119 -0.773 0.340 +0.86 -4.07", "Ge2 -1.192 0.719 0.163 +1.36 -2.86", "O3 0.586 1.064 0.599 -1.52 -1.71", "O4 -0.762 -1.163 0.322 -1.52 -1.80", "O5 -1.004 0.671 -1.694 -1.48 -1.99", "O6 2.001 -0.750 -1.165 -1.58 -3.91", "O7 2.639 -0.779 1.907 -1.64 -0.30", "O8 2.679 -3.056 0.683 -1.64 -0.53", "Si9 -2.392 0.355 -2.406 +3.24 -1.28", "O10 -3.449 -0.245 -1.303 -1.64 -0.84", "Si11 3.641 -1.913 1.296 +3.25 -0.43", "O12 -3.044 3.047 0.242 -1.65 -0.65", "Si13 -1.585 -1.958 1.431 +3.24 -1.19", "O14 -2.629 -0.978 2.202 -1.64 -0.81", "Si15 2.617 0.123 -2.281 +3.22 -2.27", "Si16 1.259 2.294 1.335 +3.25 -1.20", "O17 1.942 1.553 -2.753 -1.63 -1.30", "O18 4.173 0.518 -1.840 -1.64 -1.30", "O19 2.701 -0.688 -3.722 -1.64 -1.33"]}, "references": {"Ge_Si(0)": "One Ge lies on a 4-fold site of Si, with 4 O at 1.73 to 1.74 Å.", "Li_i(+1)": "One Li lies between the sites, with 4 O at 1.95 to 1.98 Å and 2 Si at 2.55 to 2.60 Å."}, "primitive_cell_Å": ["4.9192 0.0000 0.0000", "-2.4596 4.2602 0.0000", "0.0000 0.0000 5.4160"], "supercell_matrix": [[-2, 1, 0], [-2, -3, 0], [2, 1, 2]], "nearest_image_Å": 13}, "run_times": ["r²SCAN relaxation in VASP, with core levels and a triplet's single point, 3 runs (144 to 145 atoms): 948 to 1,578 s each on 16 vCPUs (AMD EPYC, Intel Xeon).", "r²SCAN relaxation of the perfect cell in VASP, with core levels (144 atoms): 308 s on 16 vCPUs (AMD EPYC).", "r²SCAN single point in VASP, and its Bader charges in critic2, 4 runs (144 to 145 atoms): 298 to 444 s each on 16 vCPUs (AMD EPYC).", "r²SCAN single points without a core hole and with each, in VASP, from a semilocal warm-up, 4 runs (144 to 145 atoms): 367 to 700 s each on 16 vCPUs (AMD EPYC).", "HSE06 single point without a core hole, in VASP, from a semilocal warm-up, 4 runs (144 to 145 atoms): 564 to 730 s each on 16 vCPUs (AMD EPYC, Intel Xeon).", "HSE06 single point with a core hole, in VASP, from a semilocal warm-up, 6 runs (144 to 145 atoms): 628 to 984 s each on 16 vCPUs (AMD EPYC).", "PBEsol single points without a core hole and with each, in VASP, from a semilocal warm-up, 4 runs (144 to 145 atoms): 124 to 356 s each on 16 vCPUs (AMD EPYC).", "PBEsol single point without a core hole, in VASP, from a semilocal warm-up (144 atoms): 79 s on 16 vCPUs (Intel Xeon)."]}